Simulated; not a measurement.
{"formula": "RbPa3S6", "space_group": "P2_1/m", "property": "magnetic ground state among collinear orders", "method": {"name": "r²SCAN+rVV10", "program": "dft", "known_error": "On compounds of Ce, Yb and the actinides in our tests, it told rightly whether a magnet has a net moment or is an antiferromagnet in 29 of 41, and gave moments to 30 of 43 that have no magnetic order. Its competing phases and elements may have used any of our builds. Put on one zero, their energies agreed within 0.13 meV per atom in nine of ten, but about one magnetic run in fifty ended in another state."}, "notes": ["The moments are spins alone, and a site's is that within a sphere whose radius is about 0.4 of its atom's shortest bond.", "A label such as Pa1 counts that element's sites, in the structure's order.", "The values with spin–orbit coupling rest on a further run, with no atom moved and the spins started along c. All the others leave it out.", "The polarisation is averaged over about 0.1 eV.", "Few compounds of Pa have been made, so a missing competing phase is likelier than usual.", "A partly filled 5f shell has several states in r²SCAN, and a calculation can end in one that is up to 0.1 eV per atom above the lowest, with another gap and another ranking of the magnetic orders.", "The moments on protactinium are the spins alone, without the orbital moment, which opposes the spin and is usually as large or larger. The real moments on protactinium, and their order, may be quite different, or they may vanish.", "r²SCAN+rVV10 can give a metal moments that are too large, or that the real one lacks, and can choose the wrong order."], "caution": "Some of these results are doubtful; see the notes after them.", "values": {"magnetic_order": "ferromagnetic", "kind_of_order_is_decided_in_this_method": true, "net_moment_μB_per_formula_unit": 4.0, "magnetisation_T": 0.18, "site_moments_μB": {"Pa1": 1.05, "Pa2": 1.11, "Pa3": 0.83, "S4": -0.03}, "spin_polarisation_at_fermi_level_percent": 100, "whole_band_gap_of_the_insulating_spin_eV": 2.73, "with_spin_orbit": {"sizes_of_spin_moments_μB": {"Pa": {"from": 0.75, "to": 1.01}}, "net_spin_moment_μB_per_formula_unit": 3.74}, "without_it_on_the_same_k_points": {"sizes_of_spin_moments_μB": {"Pa": {"from": 0.83, "to": 1.11}}, "net_spin_moment_μB_per_formula_unit": 4.0}, "list_of_orders": [{"order": "parallel spins", "energy_meV_per_magnetic_atom": 0}, {"order": "spins opposed in none of the Pa1–Pa1 pairs at 4.13 Å, none of the Pa1–Pa2 pairs at 4.20 Å, none of the Pa2–Pa2 pairs at 4.33 Å, none of the Pa2–Pa3 pairs at 4.42 Å, all of the Pa3–Pa3 pairs at 4.53 Å and none of the Pa1–Pa2 pairs at 5.36 Å", "energy_meV_per_magnetic_atom": 10.6}, {"order": "spins opposed in none of the Pa1–Pa1 pairs at 4.13 Å, none of the Pa1–Pa2 pairs at 4.20 Å, none of the Pa2–Pa2 pairs at 4.33 Å, all of the Pa2–Pa3 pairs at 4.42 Å, all of the Pa3–Pa3 pairs at 4.53 Å and none of the Pa1–Pa2 pairs at 5.36 Å", "energy_meV_per_magnetic_atom": 11.7}, {"order": "spins opposed in none of the Pa1–Pa1 pairs at 4.13 Å, none of the Pa1–Pa2 pairs at 4.20 Å, all of the Pa2–Pa2 pairs at 4.33 Å, none of the Pa2–Pa3 pairs at 4.42 Å, none of the Pa3–Pa3 pairs at 4.53 Å and all of the Pa1–Pa2 pairs at 5.36 Å", "energy_meV_per_magnetic_atom": 18.0}]}, "structure": {"cell": {"a": 11.401, "b": 4.087, "c": 11.607, "beta": 107.7}, "sites": [["Rb", "2e", 0.0823, 0.25, 0.1906], ["Pa", "2e", 0.1633, 0.25, 0.5739], ["Pa", "2e", 0.4988, 0.25, 0.335], ["Pa", "2e", 0.6803, 0.25, 0.0113], ["S", "2e", 0.1561, 0.25, 0.9384], ["S", "2e", 0.3737, 0.25, 0.5089], ["S", "2e", 0.4735, 0.25, 0.0922], ["S", "2e", 0.6701, 0.25, 0.7667], ["S", "2e", 0.734, 0.25, 0.2743], ["S", "2e", 0.9274, 0.25, 0.5896]], "relaxed_in": "r²SCAN+rVV10", "starting_structure": "a calculated one from the Alexandria database"}, "ground_state": {"method": "r²SCAN+rVV10", "program": "dft", "energy_above_hull_meV_per_atom": 66}, "notes_on_the_results": {"notes": ["By their coarse meshes of k-points, the list's energies can be several meV off.", "The pairs that S bridges at over 140° are Pa–S–Pa at 5.36 Å (152°).", "This is the lowest state found from 37 collinear starts. The list's distances and energies, per Pa, are from rougher runs with fewer k-points, on the structure relaxed from parallel spins. With the two compared states relaxed and with the full k-points, the best other state lies 9.7 meV per Pa higher. The list leaves out further states, from +14.0 up.", "It is a half-metal, with its gap in the minority spin. r²SCAN puts the filled 5f levels of protactinium too high and the empty ones too low, which can close a gap, and then makes its magnetic order and spin polarisation unreliable."]}}